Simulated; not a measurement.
{"formula": "FeSbO4", "space_group": "Cmmm", "property": "lattice thermal conductivity", "of": {"temperature_K": 600}, "method": {"name": "the phonons' Boltzmann equation with three-phonon, four-phonon and isotope scattering but none by spins, and wave-like tunnelling between branches, on forces from r²SCAN+U", "program": "The DFT code, phono3py 4.13 and FourPhonon 1.3, with our own scripts for the force constants", "known_error": "In our test of r²SCAN near 300 K on 44 crystals that are bonded in three dimensions, it lay typically 13% above single crystals' measured values and 50% above polycrystals', and one in ten was off by a factor of 2. None of those was a metal or a magnet, or held hydrogen."}, "notes": ["The conductivity is a mean over directions, for the perfect lattice as it is at 0 K, whether or not that survives to this temperature.", "The force constants were fitted to the forces in 76 randomly displaced supercells, with Born charges found by perturbation theory with PBEsol+U, on the crystal as relaxed in that, with a U of 3.5 eV on Fe.", "The strongest bonds set the cubic forces' share, which says little of a loosely held atom.", "The carriers' medians are weighted by the heat that each mode carries, and that of the free path needn't be the product of the other two. These medians follow whichever modes still carry the heat, so more scattering can raise them.", "The carriers' speed along a direction is only its part that way, and the figures that name no direction are of the mean.", "Branches are counted from the lowest at each wavevector.", "The phonons' mesh has 2,142 wavevectors, and a listed mode's share of the heat is that of all its equivalent wavevectors together. The modes nearest Γ also stand for the longer waves that the mesh misses, so their shares, and those of the lowest frequencies, depend on the mesh.", "Tunnelling between branches is in the conductivity, and is left out of the shares of the heat and of the medians.", "The crystal is taken as perfectly ordered, and any mixing of its elements on one kind of site, as in a solid solution, would usually lower the conductivity, and greatly if their masses differ widely.", "An element's sites are numbered in the order in which the structure lists them.", "The heat capacity and the diffusivity too are the vibrations' alone.", "Wavevectors q are in the reciprocal axes of the conventional cell.", "The values leave out spin–orbit coupling.", "The remaining notes are on the crystal's structure and ground state.", "In our tests on oxides, the gap in r²SCAN with a U missed measured ones by 0.5 eV on average, and was about as often too wide as too narrow.", "r²SCAN+U can choose the wrong magnetic order, or give one to a crystal that really has none."], "values": {"conductivity_W_per_m_K": 13, "conductivity_by_axis_W_per_m_K": {"a": 12, "b": 8.3, "c": 19}, "isotopically_pure_conductivity_W_per_m_K": 13, "conductivity_in_100_nm_grains_W_per_m_K": 9.2, "conductivity_by_axis_within_one_100_nm_grain_W_per_m_K": {"a": 8.2, "b": 6.0, "c": 13}, "frequency_below_which_heat_is_carried_in_100_nm_grains_cm-1": {"50%": 134, "90%": 329}, "percent_of_heat_by_the_lowest_three_branches_in_100_nm_grains": 65, "lattice_thermal_diffusivity_mm2_per_s": 3.8, "isochoric_heat_capacity_MJ_per_m3_K": 3.41, "heat_carriers": {"median_free_path_nm": 22, "median_speed_km_per_s": 3.9, "median_lifetime_ps": 5.2, "percent_of_heat_capacity_that_carries_half_the_heat": 1.7}, "heat_carriers_along_the_best_direction": {"median_speed_km_per_s": 3.5, "median_lifetime_ps": 3.9, "percent_of_heat_capacity_that_carries_half_the_heat": 1.4}, "heat_carriers_along_the_worst_direction": {"median_speed_km_per_s": 2.7, "median_lifetime_ps": 5.6, "percent_of_heat_capacity_that_carries_half_the_heat": 0.9}, "frequency_below_which_heat_is_carried_cm-1": {"50%": 109, "90%": 297}, "percent_of_heat_by_frequency_cm-1": {"0 to 50": 15, "50 to 100": 29, "100 to 150": 23, "150 to 200": 12, "200 to 250": 6, "250 to 300": 5, "300 to 350": 4, "350 to 400": 2, "over 400": 4}, "percent_of_heat_by_branch": {"1": 27, "2": 22, "3": 25, "4": 5, "5": 5, "6": 2, "7 to 18": 13}, "modes_that_carry_the_most_heat": [{"branch": 3, "at": "q = (0, 0, 1/17)", "equivalent_wavevectors": 2, "frequency_cm-1": 55, "speed_km_per_s": 8.6, "lifetime_ps": 55, "percent_of_heat": 3.4}, {"branch": 3, "at": "q = (1/9, 1/7, 1/17)", "equivalent_wavevectors": 8, "frequency_cm-1": 81, "speed_km_per_s": 7.4, "lifetime_ps": 11, "percent_of_heat": 1.6}, {"branch": 2, "at": "q = (1/9, 0, 1/17)", "equivalent_wavevectors": 4, "frequency_cm-1": 44, "speed_km_per_s": 5.0, "lifetime_ps": 46, "percent_of_heat": 1.6}, {"branch": 1, "at": "q = (1/9, 0, 1/17)", "equivalent_wavevectors": 4, "frequency_cm-1": 30, "speed_km_per_s": 3.8, "lifetime_ps": 77, "percent_of_heat": 1.5}, {"branch": 2, "at": "q = (0, 1/7, 0)", "equivalent_wavevectors": 2, "frequency_cm-1": 29, "speed_km_per_s": 4.0, "lifetime_ps": 96, "percent_of_heat": 1.5}, {"branch": 1, "at": "q = (0, 0, 1/17)", "equivalent_wavevectors": 2, "frequency_cm-1": 26, "speed_km_per_s": 4.0, "lifetime_ps": 100, "percent_of_heat": 1.4}, {"branch": 3, "at": "q = (1/9, 0, 0)", "equivalent_wavevectors": 2, "frequency_cm-1": 52, "speed_km_per_s": 8.8, "lifetime_ps": 25, "percent_of_heat": 1.4}, {"branch": 3, "at": "q = (1/9, 0, 1/17)", "equivalent_wavevectors": 4, "frequency_cm-1": 71, "speed_km_per_s": 8.1, "lifetime_ps": 15, "percent_of_heat": 1.4}], "heat_capacity_weighted_anharmonic_linewidth_percent_of_frequency": 2.3, "cubic_forces_at_classical_thermal_displacements_percent_of_harmonic": 19, "four_phonon_percent_of_heat_carrying_phonons_scattering": 8, "tunnelling_percent_of_conductivity": 3}, "structure": {"cell": {"a": 6.452, "b": 6.693, "c": 3.091}, "sites": [["Fe", "2a", 0, 0, 0], ["Sb", "2c", 0.5, 0, 0.5], ["O", "4h", 0.1968, 0, 0.5], ["O", "4i", 0, 0.3075, 0]], "relaxed_in": "r²SCAN+U (U = 2.5 eV on Fe)", "starting_structure": "a calculated one from the Materials Project"}, "ground_state": {"method": "r²SCAN+U", "program": "dft", "energy_above_hull_meV_per_atom": 0, "magnetic_order": "antiferromagnetic"}, "notes_on_the_results": {"notes": ["The forces are those of the antiferromagnetic state that was calculated, at 0 K. Its spins then have less symmetry than the crystal, so the fit averages the force constants over their domains, and misses the harmonic forces by 0.9%. Heat that the spins carry is left out, and so is their scattering of phonons. That scattering would lower the lattice's part, above all where the spins are disordered. In our test at 300 K, MnF₂, MnO and MnTe, and NiO and Fe₂O₃ with a U, came out at 0.7 to 1.4 times their measured conductivities, but Cr₂O₃ at 3.4 times.", "The conductivity would be 9% higher without four-phonon scattering, and 1% higher in the relaxation-time approximation.", "Our own correction for the longest sound waves, which phono3py's mesh samples poorly, gives 9% of the conductivity.", "The grains' walls are taken to scatter every phonon. The conductivity in grains includes 0.42 W/(m K) of tunnelling, which was calculated again with the walls' scattering added to the modes' widths. The values by axis within one grain include tunnelling.", "Tunnelling isn't calculated again for the mean values without four-phonon scattering and with one isotope of each element, but is held at 0.42 W/(m K).", "By the fitted force constants, the lowest optical mode at Γ is 133 cm⁻¹, with 100% of its kinetic energy on O (53% on O1 and 47% on O2); and the lowest mode of the waves that double the cell, at the zone-boundary point q = (1, 0, 0), is 90 cm⁻¹, moving the atoms mostly along a, with 57% of its kinetic energy on Sb, 27% on Fe and 16% on O (11% on O1). A mode can be low because its atoms are heavy, so these shares needn't show which atom is held most loosely.", "A separate calculation of its harmonic spectrum, by frozen waves, found no imaginary mode at its own wavevectors."]}, "run_times": {"this_property": ["Drawing of randomly displaced supercells: 2 s on 4 vCPUs (AMD EPYC).", "r²SCAN+U single point, 64 runs (spin-polarised): from 8 s (36 atoms, 12 k-points) to 32 s (60 atoms, 2×2×2 k-mesh) on 16 vCPUs, summing to 18 min.", "r²SCAN+U single point, 15 runs (spin-polarised): from 13 s (36 atoms, 2×2×2 k-mesh) to 83 s (48 atoms, 12 k-points) on 4 vCPUs, summing to 7.0 min.", "r²SCAN+U single point (60 atoms, 12 k-points, spin-polarised): 3 s on one H100 GPU.", "PBEsol+U single point, 2 runs (12 atoms, spin-polarised): 9 s (64 k-points) and 12 s (288 k-points) on 4 vCPUs.", "PBEsol+U relaxation (12 atoms, 64 k-points, spin-polarised, 6 steps): 7 s on 4 vCPUs (AMD EPYC 9R45).", "PBEsol+U single point with band energies (12 atoms, 288 k-points, bands at 133 k-points, spin-polarised): 12 s on 16 vCPUs (AMD EPYC).", "PBEsol+U single point with band energies (12 atoms, 288 k-points, bands at 13 k-points, spin-polarised): 14 s on 4 vCPUs (Intel Xeon 6975P-C).", "PBEsol+U DFPT permittivity and Born charges with their ground state (12 atoms, 120 k-points, 480-point k-mesh for the field's response in a reduced basis, 800-point k-mesh for the sum of the electric susceptibility, spin-polarised): 5.7 min on 16 vCPUs (Intel Xeon).", "phono3py and FourPhonon, phonon Boltzmann transport with three-phonon scattering and randomly sampled four-phonon processes, after a fit of force constants to given forces (6 atoms, 2,142 three-phonon q-points): 3.9 min on 16 vCPUs (AMD EPYC).", "Together these used 8.0 vCPU-hours and 3 s of an H100."]}}